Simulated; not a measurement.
{"formula": "ScMg2ZrAg2Au2", "space_group": "P-4m2", "property": "relaxed structure and formation energy", "method": {"name": "r²SCAN", "program": "our DFT code", "known_error": "On alloys and other crystals with few anions or none in our tests, it missed measured formation enthalpies by 0.05 eV per atom and volumes by 1.5% on average. Its competing phases and elements may have used any of our builds. Put on one zero, their energies agreed within 0.13 meV per atom in nine of ten, but about one magnetic run in fifty ended in another state."}, "notes": ["A learned potential took the relaxation's first steps, and DFT finished it. No distortion of lower symmetry was looked for, except any that an order of spins or orbitals brings, so the crystal may be unstable against one.", "The values with spin–orbit coupling rest on a further run, with no atom moved. All the others leave it out. In our tests on six compounds, our DFT code and VASP differed by 0.01 eV per atom on average in the coupling's effect on the formation energy.", "The hull is built from a list of measured and predicted phases of these elements, in the same method. Most of those were relaxed by a learned potential and then loosely by DFT, which in a few left the potential's cell as it was.", "In our tests the cohesive energies of 22 transition metals missed by 0.4 eV per atom on average, and a compound carries its elements' errors in proportion.", "The states at the Fermi level are averaged over about 0.1 eV.", "A label such as Mg1 counts that element's sites, in the structure's order.", "Our list of phases has no other structure of this formula, so none was compared."], "structure": {"cell": {"a": 4.734, "c": 6.663}, "sites": [["Sc", "1a", 0, 0, 0], ["Mg", "1b", 0.5, 0.5, 0], ["Mg", "1d", 0, 0, 0.5], ["Zr", "1c", 0.5, 0.5, 0.5], ["Ag", "2g", 0, 0.5, 0.2483], ["Au", "2g", 0, 0.5, 0.745]], "relaxed_in": "r²SCAN", "before_relaxation": {"source": "a calculated one from the Open Quantum Materials Database", "space_group": "P-4m2", "cell": {"a": 4.752, "c": 6.719}, "sites": [["Sc", "1a", 0, 0, 0], ["Mg", "1b", 0.5, 0.5, 0], ["Mg", "1d", 0, 0, 0.5], ["Zr", "1c", 0.5, 0.5, 0.5], ["Ag", "2g", 0, 0.5, 0.2498], ["Au", "2g", 0, 0.5, 0.7497]]}}, "values": {"formation_energy_eV_per_atom": -0.472, "energy_above_hull_meV_per_atom": 3, "cohesive_energy_eV_per_atom": 3.69, "band_gap_eV": 0.0, "states_at_fermi_level_per_eV_per_atom": 0.6, "unenhanced_sommerfeld_coefficient_mJ_per_K2_per_mol_of_atoms": 1.41, "density_g_per_cm3": 8.84, "volume_Å3_per_atom": 18.66, "magnetic_order": "none", "formation_energy_with_spin_orbit_eV_per_atom": -0.49, "band_gap_with_spin_orbit_eV": 0.0, "states_at_fermi_level_with_spin_orbit_per_eV_per_atom": 0.59, "dimensions_of_bonding": 3, "is_polar": false, "nearest_neighbours_Å": {"Mg–Au": 2.88, "Zr–Au": 2.88, "Mg–Ag": 2.89, "Sc–Ag": 2.89}, "neighbours": {"Sc": "4 Ag at 2.89 Å, 4 Au at 2.91 Å and 6 Mg (2 at 3.33 and 4 at 3.35 Å)", "Mg1": "4 Ag at 2.89 Å, 4 Au at 2.91 Å, 2 Zr at 3.33 Å and 4 Sc at 3.35 Å", "Mg2": "4 Au at 2.88 Å, 4 Ag at 2.90 Å, 2 Sc at 3.33 Å and 4 Zr at 3.35 Å", "Zr": "4 Au at 2.88 Å, 4 Ag at 2.90 Å and 6 Mg (2 at 3.33 and 4 at 3.35 Å)", "Ag": "2 Sc at 2.89 Å, 4 Mg (2 at 2.89 and 2 at 2.90 Å), 2 Zr at 2.90 Å and 6 Au (1 at 3.31 and 5 at 3.35 Å)", "Au": "4 Mg (2 at 2.88 and 2 at 2.91 Å), 2 Zr at 2.88 Å, 2 Sc at 2.91 Å and 6 Ag (1 at 3.31 and 5 at 3.35 Å)"}, "lowest_mixture_of_other_formulas": [{"formula": "ScAgAu", "space_group": "I4mm", "share_of_atoms": 0.375, "formation_energy_eV_per_atom": -0.616, "structure_is_from": "OQMD"}, {"formula": "MgZrAu", "space_group": "P6_3/mmc", "share_of_atoms": 0.375, "formation_energy_eV_per_atom": -0.51, "structure_is_by_analogy": true}, {"formula": "MgAg", "space_group": "Pm-3m", "share_of_atoms": 0.25, "formation_energy_eV_per_atom": -0.211, "structure_is_from": "the Materials Project"}], "energy_above_that_mixture_meV_per_atom": 3}, "notes_on_the_results": {"notes": ["The formation energy is relative to hcp Sc (ferromagnetic in r²SCAN, unlike the real metal; the moments lower that metal by about 40 meV per Sc atom), hcp Mg, ω-Zr (lower in r²SCAN than its usual form), fcc Ag and fcc Au.", "No lower state came from starting with parallel or opposed spins."]}, "run_times": {"relaxation_and_ground_state": ["The learned potential PET-MAD, first guess at the structure, which DFT may not use (8 atoms): 13 s on 4 vCPUs (Intel Xeon).", "Our DFT code, r²SCAN single point, 10 runs: from 11 s (8 atoms, 216 k-points, light settings) to 41 s (16 atoms, 128 k-points, spin-polarised, light settings) on 4 vCPUs (AMD EPYC), summing to 3.8 min.", "Our DFT code, r²SCAN single point (16 atoms, 108 k-points, spin-polarised, light settings): 18 s on 16 vCPUs (AMD EPYC).", "Our DFT code, r²SCAN relaxation (8 atoms, 256 k-points, 5 steps): 23 s on 4 vCPUs (AMD EPYC).", "Our DFT code, r²SCAN single point with band energies (8 atoms, 294 k-points, bands at 157 k-points): 31 s on 4 vCPUs (AMD EPYC).", "Our DFT code, r²SCAN single point with density of states (8 atoms, 108 k-points, 864-point k-mesh for the density of states): 21 s on 4 vCPUs (AMD EPYC).", "Our DFT code, r²SCAN+SOC single point with density of states (8 atoms, 108 k-points, 864-point k-mesh for the density of states): 22 s on 16 vCPUs (AMD EPYC).", "Together these used 32 vCPU-minutes."]}}